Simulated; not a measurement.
{"formula": "Sr2SmSbO6", "space_group": "P2_1/c", "property": "electronic permittivity and Born charges", "method": {"name": "HSE06 perturbation theory, with the ions held, on the structure from r²SCAN", "program": "our DFT code", "known_error": "In our tests of HSE06 on 19 crystals without moments, the electronic permittivity was typically 2% from the measured one, and at worst 35% too low, but no tested crystal had 4f in the core."}, "notes": ["The indices and the reflectance, at normal incidence, hold well below the gap and above the vibrations, and the polarisability is by Clausius and Mossotti's relation. A single permittivity is a mean over directions, and the single index and the reflectance follow from the mean electronic permittivity. The principal indices are listed lowest first, and the birefringence is their spread.", "Tensors have x along a and y in the plane of a and b, and a Born tensor is that of the atom at its site's listed position, with a row for each direction of the field. An element's sites are numbered in the structure's order.", "The structure's stability wasn't tested in HSE06.", "The values leave out spin–orbit coupling.", "The remaining notes are on the crystal's structure and ground state.", "Sm is calculated as trivalent, with its 4f electrons held in the core, so their moment and levels are left out. Its PAW file is pslibrary's, regenerated with an added f projector that was set by agreement with VASP.", "Sm's empty 4f level may really lie below the conduction band, and narrow the gap.", "The gap in r²SCAN is usually too narrow, unless a real 4f level lies inside it.", "The ground state's values with spin–orbit coupling are our DFT code's without it, plus the changes that VASP finds in r²SCAN, since our DFT code can't add it with our PAW files that hold 4f electrons in the core."], "caution": "Some of these results are doubtful; see the notes after them.", "structure": {"cell": {"a": 5.859, "b": 5.948, "c": 10.159, "beta": 124.89}, "sites": [["Sr", "4e", 0.2602, 0.0388, 0.7503], ["Sm", "2a", 0, 0, 0], ["Sb", "2d", 0.5, 0, 0.5], ["O", "4e", 0.1845, 0.0268, 0.2691], ["O", "4e", 0.2714, 0.6933, 0.0429], ["O", "4e", 0.3582, 0.2276, 0.0473]], "relaxed_in": "r²SCAN", "starting_structure": "a calculated one from the Materials Project"}, "values": {"electronic_permittivity": 3.61, "refractive_index": 1.9, "principal_refractive_indices": [1.894, 1.901, 1.903], "birefringence": 0.009, "reflectance_below_the_gap": 0.096, "electronic_polarisability_Å3_per_formula_unit": 16.1, "electronic_permittivity_tensor": [[3.62, 0, 0], [0, 3.61, 0], [0, 0, 3.59]], "born_charges_e": [{"site": "Sr", "mean": 2.47, "tensor": [[2.52, -0.11, -0.01], [-0.12, 2.47, 0.02], [-0.01, 0.01, 2.42]]}, {"site": "Sm", "mean": 4.2, "tensor": [[4.2, -0.23, 0.35], [0.12, 4.2, 0.08], [-0.21, 0.14, 4.19]]}, {"site": "Sb", "mean": 4.92, "tensor": [[4.88, -0.2, -0.31], [0.11, 4.95, -0.05], [0.21, -0.12, 4.92]]}, {"site": "O1", "mean": -2.35, "tensor": [[-1.96, -0.05, -0.08], [-0.11, -1.79, 0.02], [-0.05, 0, -3.29]]}, {"site": "O2", "mean": -2.35, "tensor": [[-2.59, 0.72, 0.02], [0.71, -2.6, 0.07], [0.01, 0.01, -1.85]]}, {"site": "O3", "mean": -2.34, "tensor": [[-2.51, -0.69, 0.05], [-0.73, -2.66, 0.08], [0.04, 0.12, -1.85]]}]}, "ground_state": {"method": "r²SCAN", "program": "our DFT code", "energy_above_hull_meV_per_atom": 0, "magnetic_order_without_4f_moments": "none"}, "notes_on_the_results": {"notes": ["The field's k-mesh was a little too coarse. So HSE06's response is corrected by two thirds of the change that r²SCAN shows from that mesh to a converged one, since HSE06's electronic permittivity changed by about that share in our tests. Uncorrected, the mean electronic permittivity is 3.57.", "The remaining notes are on the crystal's structure and ground state.", "Learned potentials relaxed some other structures of this formula and put them higher, and DFT didn't calculate them, so one may still be lower."]}, "run_times": {"this_property": ["Our DFT code, HSE06 single point (20 atoms, 8 k-points): 54 s on 16 vCPUs (AMD EPYC).", "Our DFT code, HSE06 DFPT permittivity and Born charges with their ground state (20 atoms, 8 k-points): 4.1 min on 16 vCPUs (AMD EPYC).", "Our DFT code, r²SCAN DFPT permittivity and Born charges with their ground state (20 atoms, 8 k-points): 39 s on 16 vCPUs (AMD EPYC).", "Our DFT code, r²SCAN DFPT permittivity and Born charges with their ground state (20 atoms, 36 k-points, 144-point k-mesh for the field's response in a reduced basis): 8.5 min on 4 vCPUs (AMD EPYC).", "Together these used 2.1 vCPU-hours."]}}